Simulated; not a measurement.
{"formula": "Li2Sr2Ge3", "space_group": "Cmcm", "property": "electric field gradients and quadrupole couplings", "method": {"name": "r²SCAN", "program": "dft", "known_error": "In our tests on 74 crystals, 83 quadrupole couplings of various elements lay typically 10% from the measured ones, and within 25% four times in five, though small ones can be far off."}, "notes": ["The gradients are for atoms at rest. Vzz is the tensor's principal value of largest size. A coupling is the size of eQVzz/h, for the isotope's tabulated quadrupole moment Q (Stone, IAEA, INDC(NDS)-0833, 2021). A site's number counts its element's sites in the structure's order."], "caution": "Some of these results are doubtful; see the notes after them.", "structure": {"cell": {"a": 4.627, "b": 19.8, "c": 7.148}, "sites": [["Li", "8f", 0, 0.1891, 0.0579], ["Sr", "4c", 0, 0.3399, 0.25], ["Sr", "4c", 0, 0.5578, 0.25], ["Ge", "4c", 0, 0.7218, 0.25], ["Ge", "8f", 0, 0.056, 0.5769]], "relaxed_in": "r²SCAN", "starting_structure": "a calculated one, made by putting other elements into a structure from the Materials Project or the Crystallography Open Database and relaxing it with the learned potential PET-OMat"}, "values": {"sites": {"Li": {"Vzz_1e21_V_per_m2": 0.04}, "Sr1": {"Vzz_1e21_V_per_m2": 4.23, "asymmetry": 0.02, "isotope": "87Sr", "quadrupole_coupling_size_MHz": 31.2, "highest_NQR_line_MHz": 5.2}, "Sr2": {"Vzz_1e21_V_per_m2": -2.15, "asymmetry": 0.84, "isotope": "87Sr", "quadrupole_coupling_size_MHz": 15.9, "highest_NQR_line_MHz": 2.49}, "Ge1": {"Vzz_1e21_V_per_m2": 10.0, "asymmetry": 0.6, "isotope": "73Ge", "quadrupole_coupling_size_MHz": 47.5, "highest_NQR_line_MHz": 7.69}, "Ge2": {"Vzz_1e21_V_per_m2": -4.25, "asymmetry": 0.52, "isotope": "73Ge", "quadrupole_coupling_size_MHz": 20.1, "highest_NQR_line_MHz": 3.28}}}, "ground_state": {"method": "r²SCAN", "program": "dft", "energy_above_hull_meV_per_atom": 17, "magnetic_order": "none"}, "notes_on_the_results": {"notes": ["At Sr1, Sr2, Ge1 and Ge2, a coarser mesh of k-points may change the gradient by up to a quarter, or by 0.04 × 10²¹ V/m² where it is small.", "At Li the asymmetry comes out as 0.91, with Vzz at 47° to its shortest bond (to Li), and 7Li's coupling and highest NQR line as 0.034 and 0.019 MHz. Only Vzz is given as a value, and it shows only that the gradient is near zero, since in a metal so small a one may be mostly the k-mesh's noise.", "Where the asymmetry is near 1, Vzz's sign and axis say little."]}, "run_times": {"this_property": ["r²SCAN single point with electric field gradients, 2 runs (14 atoms): 11 s (288 k-points) and 18 s (756 k-points) on 16 vCPUs (Intel Xeon)."]}}